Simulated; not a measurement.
{"reaction": "[TiO(C₂H₃O₂)(OH)₃(H₂O)]²⁻ + C₂H₄O₂ ⇌ [TiO(C₂H₃O₂)₂(OH)₂]²⁻ + 2 H₂O", "what": "Exchange of hydroxide, oxide or water for C₂H₄O₂, to give Ti(IV) with 2 × acetate, at a net charge of −2", "ligand": {"name": "acetate", "as_a_neutral_molecule": "C₂H₄O₂", "SMILES_without_its_movable_protons,_and_with_its_donors_numbered": "[O-:1]C(C)=[O:2]"}, "about": "An equilibrium in water at 25 °C and infinite dilution, of the sort that decides what wet etches, cleans and polishes dissolve and keep in solution. A complex here has one central atom, and is given in its lowest form found, with whatever number of bound waters that has. Ions and ligands are crossed to fill series, so many of these species would really precipitate, polymerise or react further, or form too slowly to be seen, and none of that is considered.", "series": ["Exchange of hydroxide, oxide or water for C₂H₄O₂, to give M(IV) with 2 × acetate, at a net charge of −2", "Exchange of hydroxide, oxide or water for L, with a charge of 0, to give Ti(IV) with 2 × L, at a net charge of −2", "Exchange of hydroxide, oxide or water for C₂H₄O₂, to give Ti(IV) with n × acetate, at a net charge of −2", "Exchange of hydroxide, oxide or water for C₂H₄O₂, to give Ti(IV) with 2 × acetate, at a net charge of q"], "method": {"solvent": "There are two models of the water, both inside a continuum. The fuller one gives each solute 12 explicit outer waters, beyond any that are bound to its centre. The other has no outer waters. The continuum has no hydrogen bonds, and hydrates small or highly charged ions too weakly, so without outer waters a reaction that neutralises charge is often too favourable by many powers of ten.", "structures": "The learned potential OrbMol-v2, with a cheap continuum and corrections from DFT, searched the number of bound waters, the donors, the protons' places, the shape and the conformation. The lowest forms were then relaxed in B3LYP-D4 by PySCF, in C-PCM water with SMD's radii, with def2-SVP on H to F, def2-TZVP on heavier atoms (less the main groups' f functions), and diffuse functions on N, chalcogens and halogens. They were ranked by their free energy in ωB97M-V, the main method, less 8 kJ/mol for each bound water, which is our estimate of its gain from outer waters. The lowest was given outer waters, as were any close second and any likely form with one or two more bound waters, which may last only among outer ones. The lowest of those was then taken, by that method and the potential's vibrations, or by DFT's own where those were in doubt. It's used in every method. The model with no outer waters uses the form from which that cluster was begun, which needn't be its own lowest. Except under its clusters, a species is described below as it is with no outer waters.", "outer_waters": "The learned potential searched about 250 arrangements of the outer waters on that form, and B3LYP-D4 relaxed the whole of the likeliest cluster in which the solute keeps its protons and ligands. Its vibrations are from one-sided differences of DFT's forces, less the potential's estimate of their anharmonic error. A solute X has the chemical potential of X(H₂O)₁₂, less that of (H₂O)₁₂ at a twelfth of the liquid's concentration. One minimum so stands for the liquid's many arrangements. Bound waters may come off as it relaxes, which leaves more than 12 outer ones, and those further ones are subtracted at water's own chemical potential. The solute's conformation isn't searched again among the waters, so it may keep an inner hydrogen bond that they would really open. A free ligand, or an ion with only water's ligands, usually has the mean of two or three independent searches. Any CCSD(T) value with outer waters is ωB97M-V's, plus what CCSD(T) changes in the reaction without them, in which each proton is for this counted as H₃O⁺ less H₂O. There is none if a species has another form among the waters.", "free_energies": "All methods share the terms for nuclear motion: a rigid rotor with B3LYP-D4's unscaled harmonic vibrations, from differences of its forces, with Grimme's free-rotor entropy for modes under about 100 cm⁻¹. Small imaginary wavenumbers, which waters' nearly free turns often give, count as real. The terms include the spin's multiplicity and the symmetry number, which for a complex and its clusters is that of its donors on the nearest ideal polyhedron, halved if it's chiral and its ligand isn't. A linear complex has the whole molecule's, if that is larger. Other forms, conformers and orbital degeneracy aren't counted. Solutes are at 1 mol/L, and water is the pure liquid.", "stand_ins": "So it searched again, with a closed-shell element standing in for the centre, for the forms and outer waters of [TiO(C₂H₃O₂)(OH)₃(H₂O)]²⁻, and for the forms and outer waters of [TiO(C₂H₃O₂)₂(OH)₂]²⁻. DFT relaxed both results with the real element, and the second was taken if it was clearly lower or a new form.", "energies": "Final energies are single points by PySCF, in the def2-TZVPD basis with density fitting, in SMD's continuum of water at 25 °C, with SMD18's radii for Br and I and at least 2 Å for each metal. Elements past Kr have def2's scalar-relativistic core potentials, and there is no other relativity, no spin–orbit coupling and no counterpoise correction. The second continuum is C-PCM, with 1.2 times the van der Waals radii (1.32 Å for H, and at least 2.4 Å for metals) and no surface tensions. The values in a vacuum are on the same structures. There most ions with two or more negative charges don't bind their last electrons, which only the basis holds in. CCSD(T) is a composite estimate of its basis limit in a vacuum, with ωB97M-V's solvation energy added: Hartree–Fock in quadruple zeta, MP2's correlation extrapolated from triple and quadruple zeta (both by PySCF), and Psi4's DLPNO-CCSD(T) less its local MP2 in triple zeta, with its normal cut-offs, but for a tight one on pairs and looser ones on triples. The bases are jun-cc-pV(n+d)Z for H, B to F and Al to Cl, cc-pwCVnZ for the d block, and aug-cc-pwCVnZ less its highest diffuse shell for the heavier p block, with core potentials from Cu on. The d block's outer cores and the heavier p block's d shells are correlated, and other cores are frozen. On 14 small reactions of ours, the local approximation was 0.014 eV (0.6% of their mean size) from canonical CCSD(T) on average, and at most 0.04 eV (3%), and bound every complex a little too weakly. The local approximation can err more for a metal's oxo ions than for other species. On seven such reactions it was within 0.04 eV of canonical CCSD(T) for four, and off by 1.0, 2.2 and 2.3 powers of ten for the rest, the last being for HMnO₄'s pKa with no outer waters, which it puts at −2.0 against the canonical −4.3 (about 50% off).", "water": "With outer waters, a water molecule's chemical potential is the step from (H₂O)₁₂ to (H₂O)₁₃, by the means of about 16 searches of each. Without them, it's that of one molecule in the continuum, at 55.34 mol/L.", "properties": "Charges, spins and Wiberg's bond orders are of ωB97M-V's orbitals in SMD, in intrinsic atomic orbitals that are built on the free atoms' Hartree–Fock orbitals. The frontier levels are that calculation's too, where the lowest empty one is often a diffuse state, and the dipole is about the centre of mass.", "tests": "Of 464 species that were searched again with twice the starts, 13 came out over 14 kJ/mol lower with outer waters, which is 2.5 powers of ten in a constant, and 13 as much higher. The largest fall was 25 kJ/mol. Of 925 searches of outer waters on ions that had several, 1 ended over 25 kJ/mol above their middle one, or the lower of two. Such a stray is left out, but wouldn't be noticed in a complex with a ligand, which nearly always has only one. In 189 reactions with no outer waters, ωB97M-V/def2-QZVPPD was 2.9 kJ/mol from the main method on average (4.2% of their free energies' mean size). In 189 reactions with no outer waters, ωB97M-V by Psi4 was 0.9 kJ/mol from the main method on average (1.3% of their free energies' mean size).", "runs": "The runs below include those on rival forms, whose warnings needn't apply to the forms that are used."}, "results": [{"model": "with 12 outer waters", "equation": "[TiO(C₂H₃O₂)(OH)₃(H₂O)]²⁻ + C₂H₄O₂ ⇌ [TiO(C₂H₃O₂)₂(OH)₂]²⁻ + 2 H₂O", "known_error": "We found too few measured constants of this sort to check it. As a rough guide, this is the check of our binding constants. Against 553 binding constants that were measured, or follow from measured constants, ωB97M-V's values with 12 outer waters were 2.5 powers of ten off on average (50% of their mean size), with a mean error of +1.8.", "scatter": "Independent searches of one solute's outer waters scatter by about 6 kJ/mol, which here is a standard deviation of about 1.5 in the value.", "log₁₀ K of exchange": {"ωB97M-V": 4.5, "PBE0-D3(BJ)": 3.7, "r²SCAN-D4": 2.7, "CCSD(T)": 5.5}, "agreement": "The 4 methods agree in sign, and span 2.8, or 62% of ωB97M-V's value. They share the structures and the model of the water, whose errors aren't in that spread."}, {"model": "with no outer waters", "equation": "[TiO(C₂H₃O₂)(OH)₃(H₂O)]²⁻ + C₂H₄O₂ ⇌ [TiO(C₂H₃O₂)₂(OH)₂]²⁻ + 2 H₂O", "known_error": "We found too few measured constants of this sort to check it. As a rough guide, this is the check of our binding constants. Against 553 binding constants that were measured, or follow from measured constants, ωB97M-V's values with no outer waters were 9.3 powers of ten off on average (185% of their mean size), with a mean error of +9.3.", "log₁₀ K of exchange": {"ωB97M-V": 8.2, "PBE0-D3(BJ)": 8.0, "r²SCAN-D4": 7.8, "LC-ωPBE-D3(BJ)": 8.7, "CCSD(T)": 9.2}, "agreement": "The 5 methods agree in sign, and span 1.4, or 17% of ωB97M-V's value. They share the structures and the model of the water, whose errors aren't in that spread.", "in_another_continuum": {"ωB97M-V in C-PCM": 9.2}}], "free_energy's_parts_kJ_per_mol": {"ωB97M-V energy in a vacuum": -37.5, "ωB97M-V SMD solvation": 1.9, "B3LYP-D4 nuclear motion, with spin and symmetry": -11.5, "total with no outer waters": -47.0, "ωB97M-V change to the model with outer waters": 21.1, "total with 12 outer waters": -25.9}, "species": [{"species": "[TiO(C₂H₃O₂)(OH)₃(H₂O)]²⁻", "spin": "singlet", "coordination_number": 6, "shape": "distorted octahedral", "opposite_each_other": ["H₂O and OH", "O and carboxyl O of C₂H₃O₂", "OH and OH"], "bonds_to_the_centre": [{"donor": "carboxyl O of C₂H₃O₂", "B3LYP-D4_lengths_Å": [2.489], "ωB97M-V_bond_orders": [0.15]}, {"donor": "O", "B3LYP-D4_lengths_Å": [1.684], "ωB97M-V_bond_orders": [1.75]}, {"donor": "OH", "B3LYP-D4_lengths_Å": [1.944, 1.965, 1.971], "ωB97M-V_bond_orders": [0.69, 0.64, 0.63]}, {"donor": "H₂O", "B3LYP-D4_lengths_Å": [2.322], "ωB97M-V_bond_orders": [0.22]}], "ωB97M-V_charges_e": {"Ti": 1.34, "C₂H₃O₂": -0.76, "OH, on average": -0.59, "H₂O": 0.0, "O": -0.82}, "most_positive_proton": {"on": "O", "ωB97M-V_charge_e": 0.404, "B3LYP-D4_bond_length_Å": 0.969}, "ωB97M-V_levels_eV": {"highest filled": -9.631, "lowest empty": 0.931}, "ωB97M-V_dipole_D": 14.73, "ωB97M-V_SMD_solvation_energy_kJ_per_mol": -904.6, "CCSD_T1_diagnostic": 0.023, "B3LYP-D4_zero_point_energy_kJ_per_mol": 303.7, "symmetry_number": 1, "searched": {"relaxations by the learned potential": 880, "constitutions ranked by DFT": 61, "forms that DFT began to relax": 32}, "other_forms": [{"form": "[TiO(C₂H₃O₂)(OH)₃]²⁻", "spin": "singlet", "shape": "square pyramidal", "donors": {"carboxyl O of C₂H₃O₂": 1, "OH": 3, "O": 1}, "free_energy_above_it_with_no_outer_waters_kJ_per_mol": {"ωB97M-V": -13.5, "PBE0-D3(BJ)": -12.9, "r²SCAN-D4": -8.9, "LC-ωPBE-D3(BJ)": -16.2}}, {"form": "[Ti(C₂H₃O₂)(OH)₅]²⁻", "spin": "singlet", "shape": "octahedral", "donors": {"carboxyl O of C₂H₃O₂": 1, "OH": 5}, "free_energy_above_it_with_no_outer_waters_kJ_per_mol": {"ωB97M-V": 4.2, "PBE0-D3(BJ)": 5.4, "r²SCAN-D4": 2.9, "LC-ωPBE-D3(BJ)": 9.6}}], "forms_compared_with_outer_waters": {"about": "Each is from its own search, and as DFT left it. Their free energies are by ωB97M-V and the learned potential's vibrations, and are unsure by about 10 kJ/mol. ", "forms": [{"form": "[TiO(C₂H₃O₂)(OH)₃(H₂O)]²⁻", "spin": "singlet", "shape": "octahedral", "donors": {"carboxyl O of C₂H₃O₂": 1, "OH": 3, "H₂O": 1, "O": 1}, "free_energy_kJ_per_mol": 0}, {"form": "[TiO(C₂H₃O₂)(OH)₃]²⁻", "spin": "singlet", "shape": "square pyramidal", "donors": {"carboxyl O of C₂H₃O₂": 1, "OH": 3, "O": 1}, "free_energy_kJ_per_mol": 14}]}, "its_clusters_with_outer_waters": [{"hydrogen_bonds_given_to_the_outer_waters": 2, "hydrogen_bonds_taken_from_them": 8, "ωB97M-V_charge_on_them_e": -0.56, "B3LYP-D4_bonds_to_the_centre_Å": {"carboxyl O of C₂H₃O₂": [2.533], "O": [1.711], "OH": [1.924, 1.946, 1.959], "H₂O": [2.265]}, "ωB97M-V_chemical_potential_less_that_with_no_outer_waters_kJ_per_mol": -37.4}]}, {"species": "C₂H₄O₂", "spin": "singlet", "the_ligands'_movable_protons_are_on": {"carboxyl O": 1}, "most_positive_proton": {"on": "O", "ωB97M-V_charge_e": 0.427, "B3LYP-D4_bond_length_Å": 0.976}, "ωB97M-V_most_negative_donor's_charge_e": -0.61, "ωB97M-V_levels_eV": {"highest filled": -10.77, "lowest empty": 0.988}, "ωB97M-V_dipole_D": 2.73, "ωB97M-V_SMD_solvation_energy_kJ_per_mol": -27.4, "CCSD_T1_diagnostic": 0.0145, "B3LYP-D4_zero_point_energy_kJ_per_mol": 159.4, "symmetry_number": 1, "searched": {"relaxations by the learned potential": 132, "constitutions ranked by DFT": 1, "forms that DFT began to relax": 3}, "its_clusters_with_outer_waters": [{"hydrogen_bonds_given_to_the_outer_waters": 1, "hydrogen_bonds_taken_from_them": 2, "ωB97M-V_charge_on_them_e": 0.03, "ωB97M-V_chemical_potential_less_that_with_no_outer_waters_kJ_per_mol": 9.3}, {"hydrogen_bonds_given_to_the_outer_waters": 1, "hydrogen_bonds_taken_from_them": 3, "ωB97M-V_charge_on_them_e": -0.03, "ωB97M-V_chemical_potential_less_that_with_no_outer_waters_kJ_per_mol": 13.1}, {"hydrogen_bonds_given_to_the_outer_waters": 1, "hydrogen_bonds_taken_from_them": 2, "ωB97M-V_charge_on_them_e": 0.03, "ωB97M-V_chemical_potential_less_that_with_no_outer_waters_kJ_per_mol": 9.5}]}, {"species": "[TiO(C₂H₃O₂)₂(OH)₂]²⁻", "spin": "singlet", "coordination_number": 6, "shape": "distorted octahedral", "opposite_each_other": ["O and carboxyl O of C₂H₃O₂"], "bonds_to_the_centre": [{"donor": "carboxyl O of C₂H₃O₂", "B3LYP-D4_lengths_Å": [2.21, 2.234, 2.343], "ωB97M-V_bond_orders": [0.28, 0.26, 0.19]}, {"donor": "O", "B3LYP-D4_lengths_Å": [1.683], "ωB97M-V_bond_orders": [1.76]}, {"donor": "OH", "B3LYP-D4_lengths_Å": [1.892, 1.918], "ωB97M-V_bond_orders": [0.81, 0.74]}], "ωB97M-V_charges_e": {"Ti": 1.33, "C₂H₃O₂, on average": -0.71, "OH, on average": -0.55, "O": -0.82}, "most_positive_proton": {"on": "O", "ωB97M-V_charge_e": 0.375, "B3LYP-D4_bond_length_Å": 0.969}, "ωB97M-V_levels_eV": {"highest filled": -9.649, "lowest empty": 0.957}, "ωB97M-V_dipole_D": 14.36, "ωB97M-V_SMD_solvation_energy_kJ_per_mol": -868.6, "CCSD_T1_diagnostic": 0.0229, "B3LYP-D4_zero_point_energy_kJ_per_mol": 341.1, "symmetry_number": 1, "searched": {"relaxations by the learned potential": 440, "constitutions ranked by DFT": 38, "forms that DFT began to relax": 18}, "other_forms": [{"form": "[TiO(C₂H₃O₂)₂(OH)₂(H₂O)]²⁻", "spin": "singlet", "shape": "octahedral", "donors": {"carboxyl O of C₂H₃O₂": 2, "H₂O": 1, "O": 1, "OH": 2}, "free_energy_above_it_with_no_outer_waters_kJ_per_mol": {"ωB97M-V": 5.6, "PBE0-D3(BJ)": 2.0, "r²SCAN-D4": 1.4, "LC-ωPBE-D3(BJ)": 6.0}}, {"form": "[TiO(C₂H₃O₂)₂(OH)₂]²⁻", "spin": "singlet", "shape": "square pyramidal", "donors": {"carboxyl O of C₂H₃O₂": 2, "OH": 2, "O": 1}, "free_energy_above_it_with_no_outer_waters_kJ_per_mol": {"ωB97M-V": 3.6, "PBE0-D3(BJ)": 2.8, "r²SCAN-D4": 7.5, "LC-ωPBE-D3(BJ)": 1.1}}], "B3LYP-D4_harmonic_wavenumbers_cm⁻¹": "40i 29 36 45 72 101 123 146 153 163 177 185 202 232 252 280 311 375 471 483 546 582 608 612 637 656 691 726 873 918 967 994 1013 1020 1043 1051 1343 1347 1395 1405 1421 1424 1455 1503 1536 1554 3038 3045 3120 3129 3152 3167 3382 3791", "B3LYP-D4_atoms_Å": "Ti 0.000 0.000 0.000; O -0.553 0.632 -2.070; C 0.668 0.783 -2.380; C 1.081 1.221 -3.755; O 1.542 0.532 -1.490; H 1.482 0.346 -4.293; H 1.886 1.967 -3.687; H 0.229 1.625 -4.315; O -0.012 2.338 0.143; C 0.623 3.148 0.889; C 0.423 4.630 0.624; O 1.414 2.788 1.805; H 0.971 4.898 -0.295; H -0.640 4.849 0.448; H 0.803 5.245 1.451; O -1.775 0.241 0.685; O -0.038 -1.654 -0.310; O 1.207 0.066 1.456; H -1.930 1.171 0.908; H 1.365 1.008 1.705", "forms_compared_with_outer_waters": {"about": "Each is from its own search, and as DFT left it. Their free energies are by ωB97M-V and the learned potential's vibrations, and are unsure by about 10 kJ/mol. ", "forms": [{"form": "[TiO(C₂H₃O₂)₂(OH)₂]²⁻", "spin": "singlet", "shape": "octahedral", "donors": {"carboxyl O of C₂H₃O₂": 3, "OH": 2, "O": 1}, "free_energy_kJ_per_mol": 0}, {"form": "[TiO(C₂H₃O₂)₂(OH)₂(H₂O)]²⁻", "spin": "singlet", "shape": "octahedral", "donors": {"carboxyl O of C₂H₃O₂": 2, "H₂O": 1, "O": 1, "OH": 2}, "free_energy_kJ_per_mol": 7}]}, "its_clusters_with_outer_waters": [{"hydrogen_bonds_given_to_the_outer_waters": 1, "hydrogen_bonds_taken_from_them": 8, "ωB97M-V_charge_on_them_e": -0.57, "B3LYP-D4_bonds_to_the_centre_Å": {"carboxyl O of C₂H₃O₂": [2.18, 2.206, 2.325], "O": [1.696], "OH": [1.885, 1.918]}, "ωB97M-V_chemical_potential_less_that_with_no_outer_waters_kJ_per_mol": -23.7}], "the_first_cluster's_B3LYP-D4_atoms_Å": "Ti 0.000 0.000 0.000; O -1.097 0.471 -1.824; C -0.050 0.371 -2.546; C -0.104 0.633 -4.018; O 1.028 0.073 -1.951; H -1.030 0.222 -4.443; H 0.776 0.219 -4.525; H -0.122 1.726 -4.166; O 0.347 2.284 -0.261; C 1.352 3.021 -0.011; C 1.271 4.492 -0.360; O 2.409 2.585 0.528; H 2.152 4.780 -0.954; H 0.354 4.728 -0.914; H 1.296 5.082 0.570; O -1.448 0.561 1.126; O -0.302 -1.668 -0.016; O 1.599 0.032 0.999; H -1.657 1.516 1.116; H 2.023 0.923 0.945; O -1.557 -0.543 3.619; H -1.760 -1.496 3.479; H -1.569 -0.140 2.715; O 1.222 -0.901 3.538; H 0.261 -0.717 3.660; H 1.413 -0.550 2.631; O -2.758 -2.784 -0.332; H -3.278 -2.038 0.046; H -1.828 -2.448 -0.262; O -4.302 2.809 -1.217; H -4.249 1.908 -1.606; H -5.082 2.786 -0.643; O -3.933 -0.379 0.482; H -3.042 -0.042 0.757; H -4.006 -0.087 -0.450; O -3.734 -2.398 -2.854; H -4.564 -2.894 -2.906; H -3.358 -2.617 -1.960; O -3.752 0.330 -2.336; H -2.773 0.405 -2.245; H -3.896 -0.610 -2.596; O -1.867 -3.304 3.238; H -2.196 -3.756 4.030; H -0.893 -3.497 3.217; O 0.847 -3.613 3.117; H 1.065 -2.660 3.274; H 1.010 -3.749 2.154; O 1.182 -3.834 0.370; H 0.620 -3.031 0.172; H 0.682 -4.582 0.011; O 4.487 4.228 1.133; H 3.707 3.662 0.902; H 4.111 5.105 1.300; O -2.107 3.303 0.483; H -2.830 3.112 -0.156; H -1.269 3.085 0.020"}], "run_times": ["a search by a learned potential (OrbMol-v2, with a cheap continuum), with single points by B3LYP-D4 in C-PCM water in PySCF, 3 runs (3 to 21 atoms): 18 to 306 s each on 8 vCPUs (AMD EPYC).", "relaxation of the likeliest forms by B3LYP-D4 in C-PCM water, in PySCF, 7 runs (15 to 26 atoms): 70 to 1,399 s each on 8 vCPUs (AMD EPYC).", "a search by a learned potential (OrbMol-v2, with a cheap continuum), with single points and forces by B3LYP-D4 in C-PCM water in PySCF, 2 runs (21 atoms): 368 to 377 s each on 8 vCPUs (AMD EPYC, Intel Xeon).", "a search by a learned potential (OrbMol-v2, with a cheap continuum and a closed-shell stand-in for the centre), with single points by B3LYP-D4 in C-PCM water in PySCF (21 atoms): 157 s on 8 vCPUs (Intel Xeon).", "a search by a learned potential (OrbMol-v2, with a cheap continuum and a closed-shell stand-in for the centre), with single points and forces by B3LYP-D4 in C-PCM water in PySCF (21 atoms): 1,167 s on 8 vCPUs (Intel Xeon).", "relaxation of the likeliest forms by B3LYP-D4 in C-PCM water, in PySCF, 2 runs (3 to 8 atoms): 17 to 38 s each on 4 vCPUs (AMD EPYC).", "vibrations by B3LYP-D4 in C-PCM water, in PySCF, 2 runs (3 to 8 atoms): 5 to 56 s each on 4 vCPUs (AMD EPYC).", "def2-TZVPD single points in PySCF, in four functionals in SMD water, and in ωB97M-V also in C-PCM and a vacuum, 18 runs (3 to 23 atoms): 11 to 1,364 s each on 4 vCPUs (AMD EPYC, Intel Xeon).", "vibrations by B3LYP-D4 in C-PCM water, in PySCF, 6 runs (15 to 23 atoms): 195 to 885 s each on 16 vCPUs (AMD EPYC, Intel Xeon).", "a search for forms with more bound waters by a learned potential (OrbMol-v2, with a cheap continuum), with single points by B3LYP-D4 in C-PCM water in PySCF, 2 runs (21 to 26 atoms): 65 to 110 s each on 8 vCPUs (AMD EPYC, Intel Xeon).", "a search of outer waters by a learned potential (OrbMol-v2, with a cheap continuum), 7 runs (44 to 59 atoms): 580 to 1,141 s each on 32 vCPUs (AMD EPYC, Intel Xeon).", "relaxation with outer waters by B3LYP-D4 in C-PCM water, in PySCF, 11 runs (44 to 59 atoms): 288 to 1,486 s each on 16 vCPUs (AMD EPYC, Intel Xeon).", "a search of outer waters by a learned potential (OrbMol-v2, with a cheap continuum), with a closed-shell stand-in for the centre, 4 runs (51 to 59 atoms): 922 to 1,346 s each on 32 vCPUs (AMD EPYC, Intel Xeon).", "def2-TZVPD single points in PySCF, in three functionals in SMD water (51 atoms): 1,980 s on 16 vCPUs (Intel Xeon).", "def2-TZVPD single points in PySCF, in three functionals in SMD water, 3 runs (54 to 59 atoms): 894 to 1,182 s each on 32 vCPUs (AMD EPYC).", "vibrations with outer waters by B3LYP-D4 in C-PCM water, in PySCF, 8 runs (44 to 56 atoms): 1,165 to 4,058 s each on 32 vCPUs (AMD EPYC, Intel Xeon).", "def2-TZVPD single points in PySCF, in three functionals in SMD water, 3 runs (44 atoms): 1,020 to 1,484 s each on 8 vCPUs (AMD EPYC, Intel Xeon).", "a search by a learned potential (OrbMol-v2, with a cheap continuum), with single points and forces by B3LYP-D4 in C-PCM water in PySCF (26 atoms): 674 s on 16 vCPUs (AMD EPYC).", "a search by a learned potential (OrbMol-v2, with a cheap continuum and a closed-shell stand-in for the centre), with single points and forces by B3LYP-D4 in C-PCM water in PySCF (26 atoms): 734 s on 16 vCPUs (AMD EPYC)."]}